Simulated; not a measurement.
{"formula": "Na3AuO2", "space_group": "P4_2/mnm", "property": "infrared spectrum", "method": {"name": "r²SCAN, from the harmonic vibrations at Γ and the Born charges", "program": "dft", "known_error": "In our tests of r²SCAN on 200 measured infrared and Raman lines of 41 crystals, half of the frequencies were within 1.6% and nine in ten within 7%, soft ones worst, but no intensity was compared with a measurement."}, "notes": ["By symmetry, the optical modes are 6A1g + 6B1g + 6B2g + 6Eg, seen in Raman spectra alone; 3A2u + 11Eu, seen in infrared spectra alone; and 2A1u + 6A2g + 4B1u + 2B2u, seen in neither.", "Only a few kinds of bond are examined in naming a mode's motion, so it may also stretch others.", "The lines are at their harmonic, transverse frequencies. Stability away from Γ wasn't calculated. Intensities are areas, averaged over directions and for a mole of the formula as it's written. A relative one has the largest as 100, and is null where symmetry forbids the line. Brackets give the direction of the field that is absorbed. Only the main shares of the kinetic energy are given.", "The values leave out spin–orbit coupling.", "The remaining notes are on the crystal's structure and ground state.", "In our tests on compounds of Rh, Ir, Pd, Pt or Au with oxygen or a halogen, the gap in r²SCAN was typically 30 to 50% narrower than HSE06's, which may itself be too wide."], "values": {"infrared_active_lines": 14, "strongest_line_cm-1": 549, "its_intensity_km_per_mol": 791, "total_intensity_km_per_mol": 1647, "highest_polar_longitudinal_frequency_cm-1": 619, "lines": [{"frequency_cm-1": 58, "symmetry": "Eg", "relative_intensity": null, "raman_active": true, "kinetic_energy": "Au 93%", "motion": "shifts AuO₂ groups"}, {"frequency_cm-1": 63, "symmetry": "A1g", "relative_intensity": null, "raman_active": true, "kinetic_energy": "Au 87%", "motion": "shifts AuO₂ groups"}, {"frequency_cm-1": 64, "symmetry": "A2g", "relative_intensity": null, "raman_active": false, "kinetic_energy": "Au 70%, O 17%", "motion": "shifts AuO₂ groups"}, {"frequency_cm-1": 67, "symmetry": "B1u", "relative_intensity": null, "raman_active": false, "kinetic_energy": "Au 92%", "motion": "shifts AuO₂ groups"}, {"frequency_cm-1": 68, "symmetry": "A1u", "relative_intensity": null, "raman_active": false, "kinetic_energy": "Na 56%, O 44%"}, {"frequency_cm-1": 68, "symmetry": "Eu (⊥ c)", "relative_intensity": 0, "raman_active": false, "kinetic_energy": "Au 81%", "motion": "shifts AuO₂ groups"}, {"frequency_cm-1": 73, "symmetry": "B1g", "relative_intensity": null, "raman_active": true, "kinetic_energy": "Au 82%", "motion": "shifts AuO₂ groups"}, {"frequency_cm-1": 76, "symmetry": "B2g", "relative_intensity": null, "raman_active": true, "kinetic_energy": "Au 96%", "motion": "shifts AuO₂ groups"}, {"frequency_cm-1": 79, "symmetry": "Eg", "relative_intensity": null, "raman_active": true, "kinetic_energy": "Na 94%"}, {"frequency_cm-1": 88, "symmetry": "B1u", "relative_intensity": null, "raman_active": false, "kinetic_energy": "Na 93%"}, {"frequency_cm-1": 93, "symmetry": "A2u (∥ c)", "relative_intensity": 7, "raman_active": false, "kinetic_energy": "Na 82%, Au 17%"}, {"frequency_cm-1": 104, "symmetry": "A1g", "relative_intensity": null, "raman_active": true, "kinetic_energy": "Na 88%"}, {"frequency_cm-1": 104, "symmetry": "Eu (⊥ c)", "relative_intensity": 3, "raman_active": false, "kinetic_energy": "Na 86%"}, {"frequency_cm-1": 115, "symmetry": "B2g", "relative_intensity": null, "raman_active": true, "kinetic_energy": "Na 97%"}, {"frequency_cm-1": 143, "symmetry": "Eu (⊥ c)", "relative_intensity": 17, "raman_active": false, "kinetic_energy": "Na 66%, Au 24%"}, {"frequency_cm-1": 143, "symmetry": "A2u (∥ c)", "relative_intensity": 0, "raman_active": false, "kinetic_energy": "Na 64%, O 20%, Au 16%"}, {"frequency_cm-1": 144, "symmetry": "A2g", "relative_intensity": null, "raman_active": false, "kinetic_energy": "Na 64%, Au 19%, O 17%"}, {"frequency_cm-1": 149, "symmetry": "B1g", "relative_intensity": null, "raman_active": true, "kinetic_energy": "Na 70%, O 26%"}, {"frequency_cm-1": 150, "symmetry": "Eu (⊥ c)", "relative_intensity": 0, "raman_active": false, "kinetic_energy": "Na 89%"}, {"frequency_cm-1": 158, "symmetry": "Eg", "relative_intensity": null, "raman_active": true, "kinetic_energy": "Na 61%, O 39%"}, {"frequency_cm-1": 166, "symmetry": "A1g", "relative_intensity": null, "raman_active": true, "kinetic_energy": "Na 98%"}, {"frequency_cm-1": 178, "symmetry": "Eg", "relative_intensity": null, "raman_active": true, "kinetic_energy": "Na 66%, O 28%"}, {"frequency_cm-1": 182, "symmetry": "Eu (⊥ c)", "relative_intensity": 0, "raman_active": false, "kinetic_energy": "Na 95%"}, {"frequency_cm-1": 191, "symmetry": "A2g", "relative_intensity": null, "raman_active": false, "kinetic_energy": "Na 75%, O 24%"}, {"frequency_cm-1": 196, "symmetry": "B2g", "relative_intensity": null, "raman_active": true, "kinetic_energy": "Na 97%"}, {"frequency_cm-1": 196, "symmetry": "Eu (⊥ c)", "relative_intensity": 0, "raman_active": false, "kinetic_energy": "Na 93%"}, {"frequency_cm-1": 205, "symmetry": "B1g", "relative_intensity": null, "raman_active": true, "kinetic_energy": "Na 98%"}, {"frequency_cm-1": 222, "symmetry": "B2u", "relative_intensity": null, "raman_active": false, "kinetic_energy": "Na 52%, O 48%"}, {"frequency_cm-1": 228, "symmetry": "B2g", "relative_intensity": null, "raman_active": true, "kinetic_energy": "Na 98%"}, {"frequency_cm-1": 230, "symmetry": "B1g", "relative_intensity": null, "raman_active": true, "kinetic_energy": "Na 77%, O 23%"}, {"frequency_cm-1": 239, "symmetry": "A2g", "relative_intensity": null, "raman_active": false, "kinetic_energy": "Na 98%"}, {"frequency_cm-1": 240, "symmetry": "B1u", "relative_intensity": null, "raman_active": false, "kinetic_energy": "Na 67%, O 32%"}, {"frequency_cm-1": 242, "symmetry": "A1g", "relative_intensity": null, "raman_active": true, "kinetic_energy": "Na 100%"}, {"frequency_cm-1": 253, "symmetry": "Eu (⊥ c)", "relative_intensity": 9, "raman_active": false, "kinetic_energy": "Na 78%, O 21%"}, {"frequency_cm-1": 328, "symmetry": "A1u", "relative_intensity": null, "raman_active": false, "kinetic_energy": "O 56%, Na 44%", "motion": "turns AuO₂ groups"}, {"frequency_cm-1": 335, "symmetry": "Eg", "relative_intensity": null, "raman_active": true, "kinetic_energy": "O 56%, Na 44%", "motion": "turns AuO₂ groups"}, {"frequency_cm-1": 336, "symmetry": "Eu (⊥ c)", "relative_intensity": 0, "raman_active": false, "kinetic_energy": "O 84%, Na 15%", "motion": "turns AuO₂ groups"}, {"frequency_cm-1": 344, "symmetry": "B2u", "relative_intensity": null, "raman_active": false, "kinetic_energy": "O 52%, Na 48%"}, {"frequency_cm-1": 355, "symmetry": "A2u (∥ c)", "relative_intensity": 25, "raman_active": false, "kinetic_energy": "O 69%, Na 31%", "motion": "turns AuO₂ groups"}, {"frequency_cm-1": 356, "symmetry": "A1g", "relative_intensity": null, "raman_active": true, "kinetic_energy": "O 97%", "motion": "bends AuO₂ groups"}, {"frequency_cm-1": 359, "symmetry": "B2g", "relative_intensity": null, "raman_active": true, "kinetic_energy": "O 95%", "motion": "bends AuO₂ groups"}, {"frequency_cm-1": 361, "symmetry": "Eg", "relative_intensity": null, "raman_active": true, "kinetic_energy": "O 69%, Na 31%", "motion": "turns AuO₂ groups"}, {"frequency_cm-1": 368, "symmetry": "B1u", "relative_intensity": null, "raman_active": false, "kinetic_energy": "O 67%, Na 33%", "motion": "turns AuO₂ groups"}, {"frequency_cm-1": 378, "symmetry": "B1g", "relative_intensity": null, "raman_active": true, "kinetic_energy": "O 51%, Na 49%"}, {"frequency_cm-1": 378, "symmetry": "A2g", "relative_intensity": null, "raman_active": false, "kinetic_energy": "O 50%, Na 50%"}, {"frequency_cm-1": 400, "symmetry": "Eu (⊥ c)", "relative_intensity": 37, "raman_active": false, "kinetic_energy": "O 61%, Na 39%"}, {"frequency_cm-1": 536, "symmetry": "B1g", "relative_intensity": null, "raman_active": true, "kinetic_energy": "O 88%", "motion": "stretches Au–O antisymmetrically"}, {"frequency_cm-1": 549, "symmetry": "Eu (⊥ c)", "relative_intensity": 100, "raman_active": false, "kinetic_energy": "O 90%", "motion": "stretches Au–O antisymmetrically"}, {"frequency_cm-1": 599, "symmetry": "A1g", "relative_intensity": null, "raman_active": true, "kinetic_energy": "O 100%", "motion": "stretches Au–O symmetrically"}, {"frequency_cm-1": 600, "symmetry": "Eu (⊥ c)", "relative_intensity": 6, "raman_active": false, "kinetic_energy": "O 98%", "motion": "stretches Au–O symmetrically"}, {"frequency_cm-1": 603, "symmetry": "B2g", "relative_intensity": null, "raman_active": true, "kinetic_energy": "O 99%", "motion": "stretches Au–O symmetrically"}, {"frequency_cm-1": 609, "symmetry": "A2g", "relative_intensity": null, "raman_active": false, "kinetic_energy": "O 90%", "motion": "stretches Au–O antisymmetrically"}]}, "structure": {"cell": {"a": 9.655, "c": 4.566}, "sites": [["Na", "4f", 0.1561, 0.1561, 0], ["Na", "8i", 0.1507, 0.4857, 0], ["Au", "4g", 0.1672, 0.8328, 0], ["O", "8i", 0.0167, 0.6898, 0]], "relaxed_in": "r²SCAN", "starting_structure": "a calculated one from the Materials Project"}, "ground_state": {"method": "r²SCAN", "program": "dft", "energy_above_hull_meV_per_atom": 0, "magnetic_order": "none"}, "notes_on_the_results": {"notes": ["The Born charges, as means over directions and each element's atoms, are 1.06 for Na, 0.02 for Au and −1.59 for O. A line's dipole needn't follow from the mean Born charges, since their principal values run from −1.11 to 2.28 for Au and from −2.77 to −0.97 for O."]}, "run_times": {"this_property": ["r²SCAN DFPT Γ-point phonons, permittivity and Born charges with their ground state (24 atoms, 32 k-points, further k-points of its own for the field's response): 72 s on 16 vCPUs (AMD EPYC)."]}}